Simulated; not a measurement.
{"formula": "TiVCAs", "space_group": "P-6m2", "property": "orbital make-up of the electronic states", "method": {"name": "r²SCAN, with Löwdin's projections of the states", "program": "our DFT code", "known_error": "In our tests on 61 crystals, our DFT code and VASP agreed within 0.05 eV on a centre and 1 point on a share nine times in ten, but another choice of orbitals often changes a share by 10 to 60% of itself, and typically moves a centre by 0.1 eV, or by 0.3 for an early metal's d and 0.7 for a metal's p."}, "notes": ["Our DFT code projects the states on free atoms' orbitals, made orthogonal by Löwdin's method, and our own script averages over energy, so counts and shares are approximate.", "A shell's centre is the mean energy of the middle 80% of its filled states, over all its element's atoms, and its marks are the means around their 10% and 90% points. Its count includes its share of the bonds, so a formally empty shell has one too.", "Energies are from the Fermi level, and states are counted down to −17 eV. A shell may have gaps between its marks, so its centre is a mean and needn't be a level. Weight in a distant band can pull a mark far out, and the centre too.", "Densities of states are of both spins, and are converged to about 5%, except beside narrow peaks and in dips. Those at the Fermi level are averaged over about 0.1 eV, so beside a steep edge they take in its tail.", "The rest of the states lies in shells that aren't named, such as most elements' outer s, or in no orbital, as between the atoms. Most metals' empty p shells aren't projected on, so their neighbours' counts and shares take in part of that weight."], "structure": {"cell": {"a": 3.158, "c": 11.546}, "sites": [["Ti", "2g", 0, 0, 0.3384], ["V", "2h", "1/3", "2/3", 0.1514], ["C", "2i", "2/3", "1/3", 0.2415], ["As", "1a", 0, 0, 0], ["As", "1d", "1/3", "2/3", 0.5]], "relaxed_in": "r²SCAN", "starting_structure": "a calculated one from the Open Quantum Materials Database"}, "values": {"filled_shells": {"Ti 3d": {"electrons_per_atom": 2.9, "centre_eV": -2.77, "lower_mark_eV": null, "upper_mark_eV": -0.5}, "V 3d": {"electrons_per_atom": 3.9, "centre_eV": -2.63, "lower_mark_eV": -6.6, "upper_mark_eV": -0.4}, "C 2p": {"electrons_per_atom": 3.4, "centre_eV": -3.88, "lower_mark_eV": -5.5, "upper_mark_eV": -2.6}, "As 4s": {"electrons_per_atom": 1.6, "centre_eV": -11.56, "lower_mark_eV": -13.3, "upper_mark_eV": -8.2}, "As 4p": {"electrons_per_atom": 3.7, "centre_eV": -3.75, "lower_mark_eV": -6.5, "upper_mark_eV": -1.1}}, "states_at_the_fermi_level_per_eV_per_atom": 0.33, "mean_states_per_eV_per_atom_in_ranges_from_the_fermi_level": {"−1.5 to 0 eV": 0.48, "−0.3 to 0 eV": 0.5, "0 to 0.3 eV": 0.34, "0 to 1.5 eV": 0.63}, "shares_at_the_fermi_level_percent": {"V 3d": 47, "Ti 3d": 35, "As 4p": 13, "C 2p": 3, "As 4s": 1, "the rest": 2}, "states_at_the_fermi_level_per_eV_per_atom_of_its_element": {"Ti 3d": 0.46, "V 3d": 0.62, "C 2p": 0.042, "As 4s": 0.011, "As 4p": 0.17}}, "ground_state": {"method": "r²SCAN", "program": "our DFT code", "energy_above_hull_meV_per_atom": 7, "magnetic_order": "none"}, "notes_on_the_results": {"notes": ["Part of Ti 3d lies far down, among the s bands, which pull its lower mark down to −7.7 eV, so that isn't given as a value.", "Within 1.5 eV of the Fermi level the density of states, per eV and atom and averaged over about 0.1 eV, is highest (1.19) at +1.35 eV. Within 1.5 eV of the Fermi level it is lowest (0.27) at −1.40 eV."]}, "run_times": {"this_property": ["Our DFT code, r²SCAN single point with density of states (8 atoms, 507 k-points, 3,456-point k-mesh for the density of states): 75 s on 4 vCPUs (Intel Xeon)."]}}